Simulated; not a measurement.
{"title": "Dissociative adsorption, on Mo(110), with half a layer of O in threefold hollows (2×1): ZnEt₂ dissociates at its bond to Et", "sort": "dissociative adsorption", "process": "Steps of this sort occur in chemical vapour and atomic layer deposition. These molecules and this surface are one of many combinations that were calculated for comparison, and need not be a working process.", "equation": "ZnEt₂ → ZnEt* + Et*", "notation": "A star marks what is bound to the surface. Et is ethyl.", "surface": "Mo(110), with half a layer of O in threefold hollows (2×1)", "molecules": ["ZnEt₂, diethylzinc (DEZ)"], "series": [{"series": "on several surfaces: ZnEt₂ dissociates at its bond to Et", "what_changes": "the surface", "here": "Mo(110), with half a layer of O in threefold hollows (2×1)"}], "method": {"slab": "The slab was cut from the bulk crystal, with 4 atomic layers. The lowest 2 are held at the bulk's places. The cell has r²SCAN+rVV10's own lattice constants. The pattern of O is borrowed from W(110). For this record DFT relaxed all but the 32 held atoms of the slab's 72 (Mo₆₄O₈), in a periodic cell of 10.89 by 10.89 Å at 109° (1.12 nm²) that is 25 Å high.", "dft": "Plane-wave PAW DFT in our DFT code, with a cutoff of 540 eV (around which the plane waves fade out), a 3×3 mesh of k-points centred on Γ, Gaussian smearing of 0.2 eV and a dipole correction. Each gas is one molecule in a box, at the same cutoff. Structures were converged on r²SCAN+rVV10's own forces, to 0.03 eV/Å unless a doubt says otherwise, by our optimiser, in which a learned potential only chooses the next point. Each energy is then a single point with a search for lower electronic states, magnetic ones included. The values in rev-vdW-DF2 and RPBE are such single points on r²SCAN+rVV10's structures, and not those methods' own minima or saddles. RPBE has no dispersion term, so can put a state that dispersion binds, as it does a large adsorbed molecule, far too high.", "search": "Paths were searched with the potential PET-MAD (PET-MAD-S 1.6, learned from r²SCAN without spin), with D3(BJ) added. From 16 choices of reacting atoms it relaxed 224 poses with the bonds half made, tried to climb from 32 of them to saddles, and drove the bonds from 20 other starts, and found 20 paths, repeats included. The choices were of these sorts: with the molecule's Zn brought to an O atom bonded to three Mo, and its C to a Mo atom bonded to ten Mo and one O; with the molecule's Zn brought to an O atom bonded to three Mo, and its C to a Mo atom bonded to ten Mo and two O; over one Mo atom; with the molecule's Zn brought to a Mo atom bonded to ten Mo and one O, and its C to a Mo atom bonded to ten Mo and one O; with the molecule's Zn brought to a Mo atom bonded to ten Mo and two O, and its C to a Mo atom bonded to ten Mo and one O; with the molecule's Zn brought to a Mo atom bonded to ten Mo and one O, and its C to a Mo atom bonded to ten Mo and two O. A second learned potential made 190 further searches for saddles and relaxed 200 poses of the adsorbed gas. 10 of the lowest paths were then tried in DFT. The record gives one that runs downhill from the gas if there is one, and otherwise the lowest, preferring those without side reactions. Each saddle has a negative curvature in DFT, and was followed down on both sides. A lower path, or another reaction altogether, may exist. Any barrier between the gas and the path's start wasn't searched for in DFT.", "zero_point_terms": "They are harmonic, from the vibrations of 16 atoms at and around the reacting bonds, with all the others held. Each is for r²SCAN+rVV10's own states, and needn't suit a method whose value is between others.", "warnings": "The optimiser's points go through the program's interface for dynamics, which can warn of a trajectory's energy whenever the search jumps to an unrelated structure. A real change of electronic state at a given structure shows against its single point, and is then listed as a doubt."}, "known_errors": ["This sort of step missed our check against measurements. Against 10 barriers from the gas to the dissociation of H₂, CH₄ and NH₃ on elemental metals, derived from experiments, r²SCAN+rVV10 was off by 0.34 eV on average (55% of their mean size), and too low in 9. Of 24 differences over 0.3 eV between those cases, r²SCAN+rVV10 had the right sign in 24, and was off by 0.26 eV (35%) on average. Most of the references are for a rigid face, where ours relaxes. That of H₂ on Ru is on the way in from the gas, where ours is a later saddle. No precursor was checked.", "In 97 random steps of this kind, searched with one potential, a second search with twice the tries found a path more than 0.1 eV lower, or one with no barrier, in 16, where barriers averaged 0.9 eV. Three slower ones hadn't ended, and neither search can find a mechanism that wasn't among its routes.", "On our structures, mostly of non-metals, VASP's single points repeated 133 of r²SCAN+rVV10's barriers to 0.008 eV on average (1% of their mean size), and 159 reaction energies to 0.012 eV (1%). A finer k-mesh moved such values by under 0.01 eV on average (under 1%), and by 0.17 eV at most.", "Energies are electronic ones, extrapolated to no smearing, with no zero-point, thermal or entropy terms and no spin–orbit coupling. They hold for this slab and coverage, and the slab's size wasn't varied for this case."], "reacting_bonds": {"site_and_mechanism": "over one Mo atom", "bonds_to_break": ["Zn73–C75"], "pairs_that_the_search_drew_together": ["Zn73–Mo49", "C75–Mo49"]}, "outcome": "One saddle was found on the path.", "values": [{"quantity": "barrier", "definition": "The energy of the saddle less that of the path's start.", "eV": {"r²SCAN+rVV10": 0.02, "rev-vdW-DF2": 0.02, "RPBE": 0.03}, "agreement": "The slab's 2 methods with dispersion span 0.00 eV.", "zero_point_term_to_add_eV": {"r²SCAN+rVV10": -0.01}}, {"quantity": "saddle's energy from the gas", "definition": "The energy of the saddle less that of the reactants apart. It's negative where the saddle lies below the gas's level.", "eV": {"r²SCAN+rVV10": -1.26, "rev-vdW-DF2": -0.95, "RPBE": 0.5}, "agreement": "The slab's 2 methods with dispersion agree on the sign, and span 0.31 eV, or 25% of r²SCAN+rVV10's value. RPBE, without dispersion, has the opposite sign to r²SCAN+rVV10.", "zero_point_term_to_add_eV": {"r²SCAN+rVV10": -0.03}}, {"quantity": "reverse barrier", "definition": "The energy of the saddle less that of the path's end.", "eV": {"r²SCAN+rVV10": 0.63, "rev-vdW-DF2": 0.67, "RPBE": 0.74}, "agreement": "The slab's 2 methods with dispersion span 0.04 eV, or 6% of r²SCAN+rVV10's value.", "zero_point_term_to_add_eV": {"r²SCAN+rVV10": -0.05}}, {"quantity": "largest rise", "definition": "Each method's own largest rise from one state to a later one, between the reactants and the products, among the states that it calculated. In r²SCAN+rVV10 it's from the path's start to the saddle.", "eV": {"r²SCAN+rVV10": 0.02, "rev-vdW-DF2": 0.02, "RPBE": 0.5}, "agreement": "The slab's 2 methods with dispersion span 0.00 eV.", "zero_point_term_to_add_eV": {"r²SCAN+rVV10": -0.01}}, {"quantity": "adsorption energy", "definition": "The energy of the path's start less that of the reactants apart. It's negative where the gas binds, before it reacts. Only places near the reacting sites were searched.", "eV": {"r²SCAN+rVV10": -1.28, "rev-vdW-DF2": -0.97, "RPBE": 0.48}, "agreement": "The slab's 2 methods with dispersion agree on the sign, and span 0.31 eV, or 24% of r²SCAN+rVV10's value. RPBE, without dispersion, has the opposite sign to r²SCAN+rVV10.", "zero_point_term_to_add_eV": {"r²SCAN+rVV10": -0.02}}, {"quantity": "reaction energy", "definition": "The energy of the path's end less that of the reactants apart. It's negative where the step releases energy. The product is the minimum in which this path ends, and may not be the lowest.", "eV": {"r²SCAN+rVV10": -1.89, "rev-vdW-DF2": -1.62, "RPBE": -0.23}, "agreement": "The slab's 2 methods with dispersion agree on the sign, and span 0.27 eV, or 14% of r²SCAN+rVV10's value. RPBE, without dispersion, has the same sign as r²SCAN+rVV10.", "zero_point_term_to_add_eV": {"r²SCAN+rVV10": 0.02}}], "rate_constants": {"about": "log₁₀ of rates in s⁻¹ over one saddle at one site, by harmonic transition-state theory. Each takes its method's energies, and r²SCAN+rVV10's quantum vibrations of the atoms that the zero-point terms cover, with those under 50 cm⁻¹ raised to that. The spread is that of the methods with dispersion. It isn't the whole error, since tunnelling, other paths, anharmonic motion and the other atoms' entropy are left out. None is given where a barrier is too low for the theory, or from a molecule that the method binds by under 3kT. They haven't been checked against measurements, and aren't rates of growth or etching.", "tables": [{"of": "Backwards from the path's end over the saddle.", "rates": [{"celsius": 100, "log10_per_second": {"r²SCAN+rVV10": 4.8, "rev-vdW-DF2": 4.3, "RPBE": 3.4}, "spread_in_decades": 0.5}, {"celsius": 200, "log10_per_second": {"r²SCAN+rVV10": 6.5, "rev-vdW-DF2": 6.1, "RPBE": 5.4}, "spread_in_decades": 0.4}, {"celsius": 300, "log10_per_second": {"r²SCAN+rVV10": 7.6, "rev-vdW-DF2": 7.3, "RPBE": 6.7}, "spread_in_decades": 0.3}, {"celsius": 400, "log10_per_second": {"r²SCAN+rVV10": 8.4, "rev-vdW-DF2": 8.2, "RPBE": 7.7}, "spread_in_decades": 0.2}]}]}, "notes": ["A separate search over sites and conformers found no product of this equation alone that lies more than 0.05 eV below this path's."], "states": {"about": "All of these are r²SCAN+rVV10's, unless a key names another method. An atom's number is its place in the cell, and a bonded neighbour is any atom within about 1.3 times the sum of the covalent radii, which at a saddle can be a mere contact. Energies count from the surface before the step, with any arriving gas far away. An imaginary wavenumber is from DFT's curvature along a direction that the optimiser's model gave, so its size is a lower limit. Where a molecule has no bound empty level, its LUMO is a state of its box. A d band's centre is taken from 10 eV below the Fermi level to 5 eV above. The dipole is the whole cell's, and is positive where its positive end is on top.", "in_order": [{"state": "the surface before the step", "is": "a minimum", "bonded_neighbours_Å": {"Mo49": "O65 2.02, 10 Mo at 2.60 to 3.18"}, "bader_charges_e": {"Mo49": 0.37}, "work_function_eV": 5.17, "d_band_centres_from_the_fermi_level_eV": {"Mo49": -0.53}, "dipole_e_Å": -0.25}, {"state": "the arriving gas", "is": "a molecule of ZnC₄H₁₀", "lengths_Å": {"Zn73–C75": 1.93}, "bonded_neighbours_Å": {"Zn73": "C82 1.93, C75 1.93", "C75": "H80 1.10, H79 1.10, C74 1.53, Zn73 1.93"}, "bader_charges_e": {"Zn73": 0.78, "C75": -0.31}, "homo_lumo_gap_eV": {"r²SCAN+rVV10": 5.15}}, {"state": "the path's start", "is": "a minimum", "energy_eV": -1.28, "lengths_Å": {"Zn73–C75": 2.07, "Zn73–Mo49": 2.74, "C75–Mo49": 2.54}, "bonded_neighbours_Å": {"Mo49": "O65 2.09, C75 2.54, 10 Mo at 2.61 to 3.30, Zn73 2.74", "Zn73": "C82 1.96, C75 2.07, Mo49 2.74, Mo52 2.80, Mo64 2.84", "C75": "H80 1.10, H79 1.11, C74 1.53, Zn73 2.07, Mo49 2.54"}, "bader_charges_e": {"Mo49": 0.54, "Zn73": 0.62, "C75": -0.4, "sum over the atoms from the gas": -0.04}, "work_function_eV": 4.65, "dipole_e_Å": 0.07, "other_bonds_since_the_reactants": "Mo52–Zn73 and Mo64–Zn73 formed"}, {"state": "the saddle", "is": "a saddle", "energy_eV": -1.26, "lengths_Å": {"Zn73–C75": 2.15, "Zn73–Mo49": 2.72, "C75–Mo49": 2.51}, "imaginary_wavenumber_per_cm": 73, "bonded_neighbours_Å": {"Mo49": "O65 2.09, C75 2.51, 10 Mo at 2.61 to 3.29, Zn73 2.72", "Zn73": "C82 1.96, C75 2.15, Mo49 2.72, Mo52 2.79, Mo64 2.82", "C75": "H80 1.10, H79 1.11, C74 1.54, Zn73 2.15, Mo49 2.51"}, "bader_charges_e": {"Mo49": 0.55, "Zn73": 0.61, "C75": -0.42, "sum over the atoms from the gas": -0.05}, "work_function_eV": 4.67, "dipole_e_Å": 0.06, "other_bonds_since_the_reactants": "Mo52–Zn73 and Mo64–Zn73 formed"}, {"state": "the path's end", "is": "a minimum", "energy_eV": -1.89, "lengths_Å": {"Zn73–C75": 4.79, "Zn73–Mo49": 4.62, "C75–Mo49": 2.26}, "bonded_neighbours_Å": {"Mo49": "O65 2.07, C75 2.26, 10 Mo at 2.57 to 3.27", "Zn73": "C82 1.95, Mo51 2.77, Mo63 2.77, Mo52 2.81", "C75": "H79 1.10, H80 1.10, C74 1.53, Mo49 2.26, Mo61 2.48"}, "bader_charges_e": {"Mo49": 0.61, "Zn73": 0.43, "C75": -0.4, "sum over the atoms from the gas": -0.19}, "work_function_eV": 4.74, "dipole_e_Å": 0.02, "other_bonds_since_the_reactants": "Mo51–Zn73, Mo52–Zn73, Mo61–C75 and Mo63–Zn73 formed"}]}, "structures": {"about": "Positions in Å of the reacting groups and the atoms that hold them, with the vacuum along +z. The slab is periodic in its plane, so two bonded atoms may be printed a cell apart. The minima and saddles are r²SCAN+rVV10's.", "the path's start": "Mo49 3.50 5.15 12.84; Mo51 5.34 0.07 12.64; Mo52 4.41 2.68 12.64; Mo61 0.89 5.08 12.67; Mo63 2.74 -0.04 12.70; Mo64 1.79 2.51 12.68; Zn73 3.12 3.49 14.99; C74 3.61 5.84 16.42; C75 2.71 5.51 15.23; H76 3.40 6.84 16.81; H77 3.45 5.13 17.24; H78 4.67 5.81 16.15; H79 2.65 6.42 14.60; H80 1.67 5.35 15.54; C81 4.00 0.88 16.14; C82 3.12 2.09 16.37; H83 5.06 1.15 16.02; H84 3.93 0.16 16.96; H85 3.71 0.33 15.23; H86 2.07 1.79 16.47; H87 3.41 2.61 17.29", "the saddle": "Mo49 3.49 5.15 12.83; Mo51 5.33 0.07 12.64; Mo52 4.41 2.70 12.65; Mo61 0.89 5.09 12.67; Mo63 2.74 -0.03 12.70; Mo64 1.79 2.51 12.67; Zn73 3.08 3.52 14.96; C74 3.53 5.96 16.31; C75 2.60 5.61 15.14; H76 2.98 6.57 17.03; H77 3.89 5.08 16.85; H78 4.39 6.51 15.97; H79 2.30 6.56 14.67; H80 1.63 5.23 15.50; C81 3.91 0.99 16.24; C82 3.02 2.21 16.42; H83 4.97 1.25 16.14; H84 3.82 0.29 17.08; H85 3.63 0.42 15.34; H86 1.97 1.92 16.51; H87 3.29 2.75 17.34", "the path's end": "Mo49 3.51 5.16 12.77; Mo51 5.34 0.07 12.66; Mo52 4.41 2.68 12.61; Mo61 0.94 5.13 12.74; Mo63 2.73 -0.03 12.68; Mo64 1.81 2.54 12.69; Zn73 4.02 1.07 14.87; C74 3.02 4.57 15.68; C75 2.41 5.58 14.70; H76 2.90 4.92 16.70; H77 2.51 3.60 15.60; H78 4.09 4.41 15.51; H79 2.73 6.60 14.97; H80 1.32 5.59 14.90; C81 4.76 -0.30 17.26; C82 4.10 1.01 16.81; H83 5.77 -0.40 16.85; H84 4.85 -0.35 18.35; H85 4.19 -1.17 16.94; H86 3.08 1.10 17.20; H87 4.67 1.88 17.15"}, "run_times": ["search for the step's paths with the learned potential PET-MAD and D3(BJ) (87 atoms): 2,505 s on 16 vCPUs (AMD EPYC).", "first guesses at the step's saddles with the learned potential PET-MAD and D3(BJ) (87 atoms): 289 s on 16 vCPUs (AMD EPYC).", "searches for saddles and their ends with a learned potential, and not DFT, 3 runs (87 atoms): 34 to 222 s each on one shared H100.", "turning groups about their bonds, with no energies: 2 s on 4 vCPUs (AMD EPYC).", "relaxations with a learned potential, and not DFT, 2 runs (87 atoms): 26 to 65 s each on one shared H100.", "checks of the proposed structures with the learned potential PET-MAD and D3(BJ), 2 runs (87 atoms): 24 to 72 s each on 8 vCPUs (AMD EPYC, Intel Xeon).", "r²SCAN+rVV10 relaxation in our DFT code, with the learned potential PET-MAD choosing the steps, 9 runs (72 to 87 atoms): 118 to 658 s each on 16 vCPUs (AMD EPYC, Intel Xeon).", "r²SCAN+rVV10 single point in our DFT code, with a search for lower electronic states, 12 runs (72 to 87 atoms): 622 to 1,586 s each on 16 vCPUs (AMD EPYC, Intel Xeon).", "r²SCAN+rVV10 relaxation of a molecule in our DFT code, with the learned potential PET-MAD choosing the steps (15 atoms): 30 s on 8 vCPUs (AMD EPYC).", "r²SCAN+rVV10 single point of a molecule in our DFT code, with a search for lower electronic states (15 atoms): 37 s on 8 vCPUs (AMD EPYC).", "r²SCAN+rVV10 search for saddles and their ends in our DFT code, with the learned potential PET-MAD choosing the steps (87 atoms): 19,154 s on 16 vCPUs (Intel Xeon).", "search for the lowest product with the learned potential PET-MAD and D3(BJ) (87 atoms): 430 s on 16 vCPUs (AMD EPYC).", "rev-vdW-DF2 single point of a molecule in our DFT code, with a search for lower electronic states (15 atoms): 21 s on 8 vCPUs (AMD EPYC).", "RPBE single point of a molecule in our DFT code, with a search for lower electronic states (15 atoms): 12 s on 8 vCPUs (AMD EPYC).", "rev-vdW-DF2 single point in our DFT code, with a search for lower electronic states (72 atoms): 614 s on 16 vCPUs (Intel Xeon).", "RPBE single point in our DFT code, with a search for lower electronic states (72 atoms): 341 s on 16 vCPUs (AMD EPYC).", "rev-vdW-DF2 single points on 3 structures in our DFT code, with a search for lower electronic states (87 atoms): 2,160 s on 16 vCPUs (Intel Xeon).", "RPBE single points on 3 structures in our DFT code, with a search for lower electronic states (87 atoms): 1,063 s on 16 vCPUs (AMD EPYC).", "r²SCAN+rVV10 force constants by finite differences in our DFT code, 4 runs (72 to 87 atoms): 423 to 8,276 s each on 16 vCPUs (AMD EPYC 9755, Intel Xeon).", "r²SCAN+rVV10 force constants by finite differences in our DFT code (15 atoms): 469 s on 8 vCPUs (AMD EPYC)."]}